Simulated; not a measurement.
{"material": "amorphous SiO₂/largely crystalline HfO₂ with an oxide layer of 75% Cs and 25% Ga", "family": "dipole layers between amorphous silica and largely crystalline hafnia", "design": {"dopant": "Ga", "codopant": "Cs", "share": 75}, "added_cations_1e14_per_cm2": {"Cs": 5.44, "Ga": 1.81}, "method": "Learned potentials made this structure. NEP89 quenched the two films, and PET-MAD relaxed them, and then, with every mass set to 25 u, melted the middle of the stack at 5000 K, held it at 3200 K for 4.5 ps, cooled it to 1400 K in 9 ps and then to 100 K, and relaxed it. r²SCAN at 500 eV (PAW, Γ point, dipole correction) then relaxed it for up to 12 steps, towards 0.12 eV/Å. Atoms tagged 0 stayed where the potentials put them, and those tagged 2 moved as one body. The undoped stacks' and crystalline oxides' values were calculated beforehand in the DFT code, with the same PAW files. A threshold shift is the vacuum step of a blank, which is the same stack with a layer of HfO₂, less this stack's.", "check_against_measurements": "This method missed its check: for six elements, differences between mean shifts were 0.32 V off, where 0.25 was allowed and predicting no change gives 0.44. That supports a large change's direction, and not its size. The other quantities are unchecked. No measured shift was compared for Cs. No measured shift was compared for Ga.", "limits": "There is no silicon channel, gate metal or fixed charge, and the layer was put at the interface by hand. The potentials have no explicit long-range electrostatics. PET-MAD's energies favour large dipoles more than r²SCAN's do, so it probably exaggerates differences between layers. The slab's free faces can set its gap. The melt's height is fixed by an assumed volume for each oxide, which the added thickness mostly repeats.", "note": "This is one small glass. Its step scatters from glass to glass by 0.6 to 1.2 V, depending on the layer, so only the mean of many is a prediction. A state's shares are as the DFT code divides it among the atoms, and another division would give other shares.", "zero_of_the_shifts": "The blank only adds HfO₂ to HfO₂, which should shift nothing, yet its vacuum step lies 0.26 ± 0.05 V from that of the stack with no layer, for an unknown cause. So the zero of these shifts is unsure by about that much, and those from the blank were mostly more negative than the measured ones.", "threshold_shift_of_all_cells_V": {"mean": -1.679, "standard_error": 0.126, "cells": 123, "mean_from_the_stack_with_no_layer": -1.419}, "r2SCAN": {"vacuum_step_hafnia_less_silica_eV": -0.157, "slab_gap_eV": 3.923, "highest_filled_state_shares": {"O": 0.96, "Si": 0.0, "Hf": 0.04, "Ga": 0.0, "Cs": 0.0}, "lowest_empty_state_shares": {"O": 0.64, "Si": 0.19, "Hf": 0.02, "Ga": 0.03, "Cs": 0.11}, "threshold_shift_V": -1.119, "largest_force_left_eV_per_angstrom": 0.092, "dopants": {"Cs": {"effective_coordination_number": 5.92, "oxygen_bond_angstrom": 3.149, "share_of_its_oxygens_on_Si": 0.47, "share_of_its_oxygens_on_Hf": 0.56}, "Ga": {"effective_coordination_number": 3.92, "oxygen_bond_angstrom": 1.839, "share_of_its_oxygens_on_Si": 0.38, "share_of_its_oxygens_on_Hf": 0.62}}, "Si_O_Si_bridges": 44, "oxygens_on_one_Si": 7, "O_O_bonds": 0}, "structure_from_the_learned_potentials": {"cell_angstrom": [10.5, 10.5, 30.0], "elements": "O O O O O O Si O Si Si Si O O O O O Si Si Si O O O O O O Si Si Si O O O Si O O O O Si O O O O Si O O O O Si Si O O Si Si O O Si O O O O O Si Si Si Si O O O Si O O O Si O O Hf O O Hf Hf Hf O O O Hf O O O O Hf O O O Hf O O Hf O O O O Hf O Hf O O Hf O O O O O O Hf Hf Hf O Hf Hf O O O Hf Hf O Hf O O O Hf O Hf O O O O O O O O Hf Hf O O Hf Ga Cs O Cs O Cs O Cs O O Ga O Cs Cs", "tags": "01000110010010111010110110011101111010000110111101110000110000011010101022221112112112212212212122211122122221112211111112221112121121212122221111111111111111", "positions_angstrom": [[2.609, 7.785, 8.2], [7.541, 4.512, 11.014], [5.663, 5.964, 8.417], [4.306, 8.141, 6.252], [8.296, 1.01, 6.089], [7.97, 8.133, 12.036], [8.646, 1.418, 11.762], [8.242, 5.737, 7.412], [5.286, 4.387, 8.351], [9.102, 4.159, 11.146], [10.488, 8.053, 6.366], [6.395, 3.799, 7.342], [5.647, 3.299, 12.424], [2.153, 3.563, 5.632], [5.413, 3.617, 9.783], [1.054, 9.739, 9.487], [1.008, 5.816, 11.105], [8.825, 5.439, 5.926], [1.285, 8.183, 9.064], [3.838, 4.085, 7.689], [3.048, 8.836, 10.819], [1.874, 6.045, 12.421], [0.274, 1.742, 5.922], [7.308, 1.919, 10.872], [6.053, 8.525, 14.011], [6.728, 1.001, 6.419], [0.624, 3.317, 6.166], [4.455, 8.947, 14.13], [7.688, 7.107, 9.681], [9.708, 0.652, 10.754], [6.477, 1.127, 8.047], [5.925, 0.086, 9.174], [9.99, 5.43, 11.621], [7.239, 9.735, 9.73], [5.024, 0.311, 10.522], [6.797, 8.0, 7.436], [0.664, 3.457, 9.283], [1.538, 8.068, 5.848], [9.853, 0.628, 8.116], [2.889, 5.972, 6.177], [6.051, 10.086, 5.995], [2.75, 6.236, 13.806], [1.154, 1.933, 9.603], [4.785, 4.361, 5.272], [4.288, 10.023, 12.893], [1.516, 4.529, 10.196], [4.323, 9.526, 11.311], [0.192, 0.59, 9.481], [9.567, 6.902, 5.628], [0.934, 7.182, 10.288], [7.276, 8.378, 10.567], [6.564, 7.655, 12.778], [9.976, 4.324, 5.596], [4.895, 9.647, 8.317], [7.15, 6.618, 8.229], [6.222, 2.207, 5.435], [4.264, 9.548, 15.577], [3.516, 7.689, 13.731], [7.487, 4.775, 5.163], [0.604, 3.731, 7.72], [3.409, 4.463, 6.155], [5.507, 8.925, 6.998], [6.265, 3.812, 5.721], [6.432, 3.301, 11.025], [3.801, 5.033, 13.747], [0.049, 7.833, 8.018], [9.325, 2.912, 12.175], [2.859, 7.511, 6.617], [5.719, 8.285, 11.349], [9.984, 9.557, 6.017], [8.422, 0.523, 13.01], [9.77, 0.587, 6.509], [8.802, 3.602, 22.823], [1.809, 8.853, 22.83], [7.052, 10.266, 23.308], [3.552, 1.207, 24.837], [2.044, 7.272, 18.193], [3.461, 8.491, 17.161], [1.76, 6.068, 20.365], [5.304, 2.354, 24.411], [8.528, 1.818, 20.406], [1.642, 9.163, 16.545], [3.557, 8.898, 24.788], [1.804, 9.287, 20.748], [3.488, 5.074, 21.164], [1.805, 6.131, 23.02], [7.055, 6.457, 24.832], [8.824, 4.348, 18.67], [7.053, 5.016, 23.307], [1.804, 3.603, 22.826], [0.258, 2.784, 19.585], [5.307, 3.6, 22.824], [3.553, 10.266, 23.312], [3.508, 4.063, 16.667], [8.803, 8.851, 22.826], [5.395, 5.086, 20.48], [0.055, 6.457, 24.835], [5.302, 0.879, 23.023], [7.054, 1.208, 24.833], [0.488, 4.184, 16.537], [5.276, 5.027, 16.867], [4.494, 9.259, 18.68], [8.803, 2.354, 24.408], [3.555, 3.649, 24.782], [4.056, 6.646, 16.655], [1.806, 7.602, 24.412], [1.804, 0.881, 23.022], [0.053, 1.209, 24.835], [3.556, 6.455, 24.833], [0.091, 5.051, 21.184], [5.586, 6.913, 20.023], [3.073, 7.704, 20.696], [0.054, 10.268, 23.311], [3.554, 5.016, 23.307], [8.772, 8.751, 20.683], [6.877, 6.276, 17.078], [4.973, 8.699, 20.56], [9.065, 3.71, 20.672], [7.229, 4.654, 21.154], [5.463, 4.235, 18.73], [0.447, 7.793, 20.147], [5.305, 7.603, 24.408], [1.804, 2.354, 24.41], [0.053, 8.899, 24.786], [2.093, 5.343, 16.937], [3.587, 10.196, 21.196], [8.271, 7.039, 19.995], [8.804, 0.878, 23.02], [0.455, 8.537, 17.969], [5.302, 8.851, 22.824], [8.384, 6.246, 18.237], [6.931, 9.563, 20.943], [5.305, 6.128, 23.018], [9.455, 1.601, 17.557], [7.051, 8.9, 24.783], [1.314, 10.267, 19.049], [7.054, 3.65, 24.785], [1.868, 4.86, 18.892], [0.051, 3.65, 24.782], [0.054, 5.018, 23.308], [8.804, 7.603, 24.412], [8.805, 6.13, 23.021], [10.416, 10.167, 21.224], [9.996, 0.91, 19.354], [10.189, 3.271, 17.822], [3.009, 2.385, 20.023], [9.617, 3.657, 9.706], [6.358, 1.205, 18.73], [6.503, 6.113, 13.021], [2.738, 2.487, 12.582], [6.17, 4.162, 15.289], [0.399, 9.144, 13.133], [9.183, 9.536, 18.846], [9.801, 7.106, 17.205], [5.566, 4.658, 13.668], [1.737, 6.201, 15.036], [9.211, 5.405, 14.663], [6.851, 1.145, 15.079]]}, "structure_after_r2SCAN": {"cell_angstrom": [10.5, 10.5, 30.0], "elements": "O O O O O O Si O Si Si Si O O O O O Si Si Si O O O O O O Si Si Si O O O Si O O O O Si O O O O Si O O O O Si Si O O Si Si O O Si O O O O O Si Si Si Si O O O Si O O O Si O O Hf O O Hf Hf Hf O O O Hf O O O O Hf O O O Hf O O Hf O O O O Hf O Hf O O Hf O O O O O O Hf Hf Hf O Hf Hf O O O Hf Hf O Hf O O O Hf O Hf O O O O O O O O Hf Hf O O Hf Ga Cs O Cs O Cs O Cs O O Ga O Cs Cs", "tags": "01000110010010111010110110011101111010000110111101110000110000011010101022221112112112212212212122211122122221112211111112221112121121212122221111111111111111", "positions_angstrom": [[2.609, 7.785, 8.2], [7.459, 4.513, 11.053], [5.663, 5.964, 8.417], [4.306, 8.141, 6.252], [8.296, 1.01, 6.089], [7.787, 8.098, 12.1], [8.531, 1.404, 11.768], [8.242, 5.737, 7.412], [5.286, 4.387, 8.351], [9.019, 4.136, 11.133], [10.488, 8.053, 6.366], [6.395, 3.799, 7.342], [5.507, 3.346, 12.439], [2.153, 3.563, 5.632], [5.363, 3.618, 9.78], [0.975, 9.737, 9.536], [0.914, 5.796, 11.088], [8.825, 5.439, 5.926], [1.311, 8.191, 9.113], [3.838, 4.085, 7.689], [2.984, 8.711, 10.579], [1.798, 5.98, 12.386], [0.274, 1.742, 5.922], [7.179, 1.921, 10.904], [5.813, 8.591, 13.978], [6.728, 1.001, 6.419], [0.624, 3.317, 6.166], [4.197, 8.954, 14.064], [7.641, 7.116, 9.698], [9.576, 0.648, 10.742], [6.477, 1.127, 8.047], [5.895, 0.101, 9.188], [9.9, 5.408, 11.601], [7.176, 9.734, 9.787], [4.912, 0.29, 10.488], [6.797, 8.0, 7.436], [0.58, 3.444, 9.284], [1.538, 8.068, 5.848], [9.853, 0.628, 8.116], [2.889, 5.972, 6.177], [6.051, 10.086, 5.995], [2.538, 6.209, 13.829], [1.067, 1.928, 9.641], [4.785, 4.361, 5.272], [4.001, 9.947, 12.758], [1.43, 4.509, 10.188], [4.175, 9.463, 11.188], [0.116, 0.578, 9.518], [9.567, 6.902, 5.628], [0.857, 7.148, 10.266], [7.176, 8.358, 10.599], [6.34, 7.664, 12.79], [9.976, 4.324, 5.596], [4.895, 9.647, 8.317], [7.15, 6.618, 8.229], [6.222, 2.207, 5.435], [3.89, 9.604, 15.466], [3.339, 7.636, 13.698], [7.487, 4.775, 5.163], [0.604, 3.731, 7.72], [3.409, 4.463, 6.155], [5.507, 8.925, 6.998], [6.265, 3.812, 5.721], [6.331, 3.322, 11.064], [3.569, 4.985, 13.9], [0.049, 7.833, 8.018], [9.238, 2.885, 12.156], [2.859, 7.511, 6.617], [5.577, 8.273, 11.309], [9.984, 9.557, 6.017], [8.298, 0.513, 13.018], [9.77, 0.587, 6.509], [8.286, 3.737, 22.818], [1.293, 8.988, 22.825], [6.536, 10.401, 23.303], [3.036, 1.342, 24.832], [1.603, 7.472, 18.062], [3.03, 8.637, 17.105], [1.251, 6.201, 20.457], [4.788, 2.489, 24.406], [8.018, 1.984, 20.37], [1.205, 9.39, 16.49], [3.042, 9.033, 24.783], [1.296, 9.435, 20.749], [2.986, 5.209, 21.166], [1.289, 6.266, 23.015], [6.539, 6.592, 24.828], [8.361, 4.542, 18.663], [6.538, 5.151, 23.302], [1.289, 3.738, 22.821], [-0.221, 2.94, 19.616], [4.791, 3.735, 22.819], [3.037, 10.401, 23.307], [3.067, 4.198, 16.778], [8.288, 8.986, 22.822], [4.899, 5.263, 20.501], [-0.46, 6.592, 24.83], [4.787, 1.014, 23.018], [6.538, 1.343, 24.828], [0.046, 4.397, 16.586], [4.856, 5.138, 16.881], [4.023, 9.405, 18.638], [8.287, 2.489, 24.403], [3.039, 3.784, 24.777], [3.648, 6.771, 16.655], [1.29, 7.737, 24.408], [1.288, 1.016, 23.017], [-0.462, 1.344, 24.83], [3.04, 6.59, 24.828], [-0.434, 5.206, 21.19], [5.084, 7.08, 20.028], [2.574, 7.854, 20.691], [-0.462, 10.403, 23.306], [3.038, 5.151, 23.302], [8.254, 8.924, 20.664], [6.411, 6.44, 17.089], [4.466, 8.863, 20.543], [8.534, 3.872, 20.678], [6.728, 4.813, 21.15], [5.024, 4.405, 18.756], [-0.007, 7.937, 20.069], [4.789, 7.738, 24.404], [1.288, 2.489, 24.406], [-0.463, 9.034, 24.781], [1.68, 5.523, 16.968], [3.073, 10.347, 21.174], [7.783, 7.215, 19.958], [8.288, 1.013, 23.015], [0.02, 8.736, 17.933], [4.786, 8.986, 22.819], [7.947, 6.442, 18.198], [6.417, 9.72, 20.92], [4.789, 6.263, 23.013], [9.03, 1.79, 17.532], [6.536, 9.034, 24.778], [0.825, 10.435, 19.044], [6.538, 3.785, 24.78], [1.356, 5.085, 18.922], [-0.465, 3.785, 24.777], [-0.462, 5.153, 23.303], [8.289, 7.738, 24.406], [8.289, 6.265, 23.016], [9.903, 10.314, 21.208], [9.508, 1.074, 19.35], [9.743, 3.467, 17.863], [2.524, 2.543, 19.944], [9.521, 3.646, 9.676], [5.821, 1.414, 18.742], [6.225, 6.13, 13.057], [2.614, 2.425, 12.532], [5.852, 4.174, 15.396], [0.164, 9.19, 13.589], [8.69, 9.716, 18.83], [9.325, 7.35, 17.135], [5.338, 4.65, 13.737], [1.424, 6.274, 14.973], [8.909, 5.493, 14.619], [6.921, 1.186, 15.25]]}, "run_times": ["melt and quench of 2 cells with the learned potential PET-MAD, 64 runs (158 atoms): 3,193 to 6,081 s each on 4 vCPUs (AMD EPYC).", "r²SCAN relaxation, 125 runs (158 atoms): 126 to 1,366 s each on 16 vCPUs (AMD EPYC, Intel Xeon).", "HSE06 single point, 4 runs (158 atoms): 643 to 978 s each on 16 vCPUs (AMD EPYC, Intel Xeon)."]}